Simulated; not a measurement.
{"series": "A free film of α (corundum, R-3c) Ga2O3 with (10-10) faces, at its crystal's own lattice, bare", "what_changes": "the thickness", "about": "These values are gathered from the members' own records, and the series may have further members that aren't given here. A pair of members is compared in the methods that have both. The methods disagree on it if two put it in opposite orders, each by more than any stated margin, and it's otherwise too close to tell if one is within that margin. Signs are counted likewise. A percentage is null where the mean size is within the margin. Agreement between methods doesn't show that they're right.", "quantities": [{"quantity": "the mean surface energy of its two faces, in J/m²", "methods_and_checks": ["Single points, in VASP unless another code is named, on r²SCAN+rVV10 structures that the learned potential PET-MAD searched, at 0 K with static nuclei. One-shot HSE06 is HSE06's energy and levels on r²SCAN+rVV10's orbitals, without self-consistency. r²SCAN+rVV10's bare surface energies, as means over Wulff shapes, against 17 measured on oxides, nearly all by calorimetry on powders: 28% off on average (our mark is 25%), and 7 are too large in size; the changes between them are 79% off (mark 50%), and 37 of 49 go the right way. This missed our marks. The measurements disagree too: monoclinic ZrO2 has 3.45 J/m² by its heat of solution (Radha et al., 2009), and 1.93 by that of adsorbing water (Drazin and Castro, 2015). r²SCAN+rVV10's shifts of the outer atoms, against 18 from diffraction on TiO2, Al2O3, MgO and ZnO: 64% off on average (our mark is 40%), and 12 are too large in size; 16 of 18 have the right sign. This missed our marks. A search with twice the effort, from another seed, found a lower form, by over 0.02 J/m², in 0 of 40 bare films that keep their phase. The largest gain was 0.00 J/m², or 0% of their mean surface energy. The records give the forms so found, but a film with no such start may have missed as much."], "members": [{"member": "3 layers", "note": "It has left its phase, as it was cut. It was cut through a plane of cations, which left at least one face grooved or stepped, with its outer plane only partly filled. Its layers here are equal groups of cations in order of their heights as cut, and one may span two planes."}, {"member": "6 layers", "note": "A film that we count as having left this phase is 0.24 J/m² lower in r²SCAN+rVV10. Any faces with which it leaves its phase are passed over, so its faces needn't be those that it has at other thicknesses.", "r²SCAN+rVV10": 1.999, "r²SCAN": 1.741, "PBEsol": 1.569, "LDA": 1.833, "one-shot HSE06": 1.542}, {"member": "7 layers", "note": "A film that we count as having left this phase is 0.06 J/m² lower in r²SCAN+rVV10.", "r²SCAN+rVV10": 2.02, "r²SCAN": 1.746, "PBEsol": 1.581, "LDA": 1.874, "one-shot HSE06": 1.538}, {"member": "9 layers", "r²SCAN+rVV10": 2.033, "r²SCAN": 1.759, "PBEsol": 1.595, "LDA": 1.886, "one-shot HSE06": 1.555}, {"member": "10 layers", "r²SCAN+rVV10": 2.031, "r²SCAN": 1.769, "PBEsol": 1.599, "LDA": 1.861, "one-shot HSE06": 1.574}, {"member": "13 layers", "r²SCAN+rVV10": 2.032, "r²SCAN": 1.77, "PBEsol": 1.601, "LDA": 1.86}], "agreement": {"margin": 0.02, "all methods": {"on_each_member's_sign": {"agree": 5, "disagree": 0}, "on_each_pair's_order": {"agree": 2, "disagree": 0, "too_close_to_tell": 8}}, "r²SCAN against r²SCAN+rVV10": {"on_each_member's_sign": {"agree": 5, "disagree": 0}, "on_each_pair's_order": {"agree": 2, "disagree": 0, "too_close_to_tell": 8}, "mean_difference": -0.266, "mean_absolute_difference_as_percent_of_the_mean_size": 13.1, "mean_absolute_difference_in_changes_between_members_as_percent_of_their_mean_size": null}, "PBEsol against r²SCAN+rVV10": {"on_each_member's_sign": {"agree": 5, "disagree": 0}, "on_each_pair's_order": {"agree": 3, "disagree": 0, "too_close_to_tell": 7}, "mean_difference": -0.434, "mean_absolute_difference_as_percent_of_the_mean_size": 21.5, "mean_absolute_difference_in_changes_between_members_as_percent_of_their_mean_size": null}, "LDA against r²SCAN+rVV10": {"on_each_member's_sign": {"agree": 5, "disagree": 0}, "on_each_pair's_order": {"agree": 4, "disagree": 0, "too_close_to_tell": 6}, "mean_difference": -0.16, "mean_absolute_difference_as_percent_of_the_mean_size": 7.9, "mean_absolute_difference_in_changes_between_members_as_percent_of_their_mean_size": null}, "one-shot HSE06 against r²SCAN+rVV10": {"on_each_member's_sign": {"agree": 4, "disagree": 0}, "on_each_pair's_order": {"agree": 1, "disagree": 0, "too_close_to_tell": 5}, "mean_difference": -0.469, "mean_absolute_difference_as_percent_of_the_mean_size": 23.2, "mean_absolute_difference_in_changes_between_members_as_percent_of_their_mean_size": null}}}, {"quantity": "the film's energy over the compound's usual crystal, in meV per cation", "methods_and_checks": ["Single points, in VASP unless another code is named, on r²SCAN+rVV10 structures that the learned potential PET-MAD searched, at 0 K with static nuclei. One-shot HSE06 is HSE06's energy and levels on r²SCAN+rVV10's orbitals, without self-consistency. r²SCAN+rVV10's bare surface energies, as means over Wulff shapes, against 17 measured on oxides, nearly all by calorimetry on powders: 28% off on average (our mark is 25%), and 7 are too large in size; the changes between them are 79% off (mark 50%), and 37 of 49 go the right way. This missed our marks. The measurements disagree too: monoclinic ZrO2 has 3.45 J/m² by its heat of solution (Radha et al., 2009), and 1.93 by that of adsorbing water (Drazin and Castro, 2015). r²SCAN+rVV10's shifts of the outer atoms, against 18 from diffraction on TiO2, Al2O3, MgO and ZnO: 64% off on average (our mark is 40%), and 12 are too large in size; 16 of 18 have the right sign. This missed our marks. A search with twice the effort, from another seed, found a lower form, by over 0.02 J/m², in 0 of 40 bare films that keep their phase. The largest gain was 0.00 J/m², or 0% of their mean surface energy. The records give the forms so found, but a film with no such start may have missed as much."], "members": [{"member": "3 layers", "note": "It has left its phase, as it was cut. It was cut through a plane of cations, which left at least one face grooved or stepped, with its outer plane only partly filled. Its layers here are equal groups of cations in order of their heights as cut, and one may span two planes.", "r²SCAN+rVV10": 1049.9, "r²SCAN": 898.7, "PBEsol": 791.3, "LDA": 944.7, "one-shot HSE06": 773.5}, {"member": "6 layers", "note": "A film that we count as having left this phase is 0.24 J/m² lower in r²SCAN+rVV10. Any faces with which it leaves its phase are passed over, so its faces needn't be those that it has at other thicknesses.", "r²SCAN+rVV10": 695.8, "r²SCAN": 635.7, "PBEsol": 571.9, "LDA": 633.1, "one-shot HSE06": 610.4}, {"member": "7 layers", "note": "A film that we count as having left this phase is 0.06 J/m² lower in r²SCAN+rVV10.", "r²SCAN+rVV10": 602.6, "r²SCAN": 550.5, "PBEsol": 497.4, "LDA": 554.3, "one-shot HSE06": 532.3}, {"member": "9 layers", "r²SCAN+rVV10": 471.4, "r²SCAN": 437.5, "PBEsol": 395.5, "LDA": 432.3, "one-shot HSE06": 434.0}, {"member": "10 layers", "r²SCAN+rVV10": 423.7, "r²SCAN": 398.7, "PBEsol": 359.4, "LDA": 383.3, "one-shot HSE06": 401.9}, {"member": "13 layers", "r²SCAN+rVV10": 325.9, "r²SCAN": 313.5, "PBEsol": 282.5, "LDA": 293.3}], "agreement": {"margin": 3.0, "all methods": {"on_each_member's_sign": {"agree": 6, "disagree": 0}, "on_each_pair's_order": {"agree": 15, "disagree": 0}}, "r²SCAN against r²SCAN+rVV10": {"on_each_member's_sign": {"agree": 6, "disagree": 0}, "on_each_pair's_order": {"agree": 15, "disagree": 0}, "mean_difference": -55.8, "mean_absolute_difference_as_percent_of_the_mean_size": 9.4, "mean_absolute_difference_in_changes_between_members_as_percent_of_their_mean_size": 17.9}, "PBEsol against r²SCAN+rVV10": {"on_each_member's_sign": {"agree": 6, "disagree": 0}, "on_each_pair's_order": {"agree": 15, "disagree": 0}, "mean_difference": -112.0, "mean_absolute_difference_as_percent_of_the_mean_size": 18.8, "mean_absolute_difference_in_changes_between_members_as_percent_of_their_mean_size": 28.1}, "LDA against r²SCAN+rVV10": {"on_each_member's_sign": {"agree": 6, "disagree": 0}, "on_each_pair's_order": {"agree": 15, "disagree": 0}, "mean_difference": -54.7, "mean_absolute_difference_as_percent_of_the_mean_size": 9.2, "mean_absolute_difference_in_changes_between_members_as_percent_of_their_mean_size": 9.7}, "one-shot HSE06 against r²SCAN+rVV10": {"on_each_member's_sign": {"agree": 5, "disagree": 0}, "on_each_pair's_order": {"agree": 10, "disagree": 0}, "mean_difference": -98.3, "mean_absolute_difference_as_percent_of_the_mean_size": 15.1, "mean_absolute_difference_in_changes_between_members_as_percent_of_their_mean_size": 37.7}}}, {"quantity": "the film's gap, in eV", "methods_and_checks": ["Single points, in VASP unless another code is named, on r²SCAN+rVV10 structures that the learned potential PET-MAD searched, at 0 K with static nuclei. One-shot HSE06 is HSE06's energy and levels on r²SCAN+rVV10's orbitals, without self-consistency. The crystals' ionisation energies in HSE06, one-shot or self-consistent, against 9 from photoemission on oxides and GaN: 7% off on average (our mark is 10%), and 3 are too large in size; the changes between them are 71% off (mark 50%), and 24 of 27 go the right way. This missed our marks. A search with twice the effort, from another seed, found a lower form, by over 0.02 J/m², in 0 of 40 bare films that keep their phase. The largest gain was 0.00 J/m², or 0% of their mean surface energy. The records give the forms so found, but a film with no such start may have missed as much. One-shot gaps are wider than self-consistent ones by 10% in TiO2, 32% in CeO2, and within 5% of them in our other compounds that had both."], "members": [{"member": "3 layers", "note": "It has left its phase, as it was cut. It was cut through a plane of cations, which left at least one face grooved or stepped, with its outer plane only partly filled. Its layers here are equal groups of cations in order of their heights as cut, and one may span two planes.", "r²SCAN+rVV10": 2.53, "one-shot HSE06": 3.7}, {"member": "6 layers", "note": "A film that we count as having left this phase is 0.24 J/m² lower in r²SCAN+rVV10. Any faces with which it leaves its phase are passed over, so its faces needn't be those that it has at other thicknesses.", "r²SCAN+rVV10": 2.65, "one-shot HSE06": 3.81}, {"member": "7 layers", "note": "A film that we count as having left this phase is 0.06 J/m² lower in r²SCAN+rVV10.", "r²SCAN+rVV10": 2.43, "one-shot HSE06": 3.59}, {"member": "9 layers", "r²SCAN+rVV10": 2.43, "one-shot HSE06": 3.59}, {"member": "10 layers", "r²SCAN+rVV10": 2.73, "one-shot HSE06": 3.9}], "agreement": {"margin": 0.05, "one-shot HSE06 against r²SCAN+rVV10": {"on_each_member's_sign": {"agree": 5, "disagree": 0}, "on_each_pair's_order": {"agree": 9, "disagree": 0, "too_close_to_tell": 1}, "mean_difference": 1.16, "mean_absolute_difference_as_percent_of_the_mean_size": 45.6, "mean_absolute_difference_in_changes_between_members_as_percent_of_their_mean_size": 3.7}}}, {"quantity": "the crystal's ionisation energy through the film's faces, as their mean, in eV", "methods_and_checks": ["Single points, in VASP unless another code is named, on r²SCAN+rVV10 structures that the learned potential PET-MAD searched, at 0 K with static nuclei. One-shot HSE06 is HSE06's energy and levels on r²SCAN+rVV10's orbitals, without self-consistency. The crystals' ionisation energies in HSE06, one-shot or self-consistent, against 9 from photoemission on oxides and GaN: 7% off on average (our mark is 10%), and 3 are too large in size; the changes between them are 71% off (mark 50%), and 24 of 27 go the right way. This missed our marks. A search with twice the effort, from another seed, found a lower form, by over 0.02 J/m², in 0 of 40 bare films that keep their phase. The largest gain was 0.00 J/m², or 0% of their mean surface energy. The records give the forms so found, but a film with no such start may have missed as much. One-shot gaps are wider than self-consistent ones by 10% in TiO2, 32% in CeO2, and within 5% of them in our other compounds that had both."], "members": [{"member": "3 layers", "note": "It has left its phase, as it was cut. It was cut through a plane of cations, which left at least one face grooved or stepped, with its outer plane only partly filled. Its layers here are equal groups of cations in order of their heights as cut, and one may span two planes."}, {"member": "6 layers", "note": "A film that we count as having left this phase is 0.24 J/m² lower in r²SCAN+rVV10. Any faces with which it leaves its phase are passed over, so its faces needn't be those that it has at other thicknesses.", "r²SCAN+rVV10": 7.94, "one-shot HSE06": 8.72}, {"member": "7 layers", "note": "A film that we count as having left this phase is 0.06 J/m² lower in r²SCAN+rVV10.", "r²SCAN+rVV10": 7.95, "one-shot HSE06": 8.72}, {"member": "9 layers", "r²SCAN+rVV10": 7.84, "one-shot HSE06": 8.62}, {"member": "10 layers", "r²SCAN+rVV10": 7.8, "one-shot HSE06": 8.58}], "agreement": {"margin": 0.05, "one-shot HSE06 against r²SCAN+rVV10": {"on_each_member's_sign": {"agree": 4, "disagree": 0}, "on_each_pair's_order": {"agree": 4, "disagree": 0, "too_close_to_tell": 2}, "mean_difference": 0.778, "mean_absolute_difference_as_percent_of_the_mean_size": 9.9, "mean_absolute_difference_in_changes_between_members_as_percent_of_their_mean_size": 5.5}}}, {"quantity": "the mean surface stress, in N/m", "methods_and_checks": ["Single points, in VASP unless another code is named, on r²SCAN+rVV10 structures that the learned potential PET-MAD searched, at 0 K with static nuclei. One-shot HSE06 is HSE06's energy and levels on r²SCAN+rVV10's orbitals, without self-consistency. It hasn't been checked against measurements. A search with twice the effort, from another seed, found a lower form, by over 0.02 J/m², in 0 of 40 bare films that keep their phase. The largest gain was 0.00 J/m², or 0% of their mean surface energy. The records give the forms so found, but a film with no such start may have missed as much."], "members": [{"member": "3 layers", "note": "It has left its phase, as it was cut. It was cut through a plane of cations, which left at least one face grooved or stepped, with its outer plane only partly filled. Its layers here are equal groups of cations in order of their heights as cut, and one may span two planes."}, {"member": "6 layers", "note": "A film that we count as having left this phase is 0.24 J/m² lower in r²SCAN+rVV10. Any faces with which it leaves its phase are passed over, so its faces needn't be those that it has at other thicknesses.", "r²SCAN+rVV10": -0.1}, {"member": "7 layers", "note": "A film that we count as having left this phase is 0.06 J/m² lower in r²SCAN+rVV10.", "r²SCAN+rVV10": 1.48}, {"member": "9 layers", "r²SCAN+rVV10": 1.58}, {"member": "10 layers", "r²SCAN+rVV10": 0.05}, {"member": "13 layers", "r²SCAN+rVV10": 0.01}]}]}